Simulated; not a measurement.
{"formula": "ZnO", "space_group": "P6_3/mmc", "property": "relaxed structure and formation energy", "method": {"name": "r²SCAN", "program": "dft", "known_error": "On oxides and halides in our tests, it missed measured formation enthalpies by 0.07 eV per atom and volumes by 1% on average. Its competing phases and elements may have used any of our builds. Put on one zero, their energies agreed within 0.13 meV per atom in nine of ten, but about one magnetic run in fifty ended in another state."}, "notes": ["A learned potential took the relaxation's first steps, and DFT finished it. No distortion of lower symmetry was looked for, except any that an order of spins or orbitals brings, so the crystal may be unstable against one.", "The hull is built from a list of measured and predicted phases of these elements, in the same method. Most of those were relaxed by a learned potential and then loosely by DFT, which in a few left the potential's cell as it was.", "The formation energy is relative to hcp Zn and O₂ molecules.", "The gap of an oxide of Zn, Cd, In or tetravalent Sn in r²SCAN is often half the real one."], "values": {"formation_energy_eV_per_atom": -1.577, "energy_above_hull_meV_per_atom": 59, "cohesive_energy_eV_per_atom": 3.73, "band_gap_eV": 1.49, "gap_is_direct": false, "least_direct_gap_eV": 1.52, "density_g_per_cm3": 5.97, "volume_Å3_per_atom": 11.32, "magnetic_order": "none", "dimensions_of_bonding": 3, "is_polar": false, "nearest_neighbours_Å": {"Zn–O": 1.97}, "neighbours": {"Zn": "5 O (3 at 1.97 and 2 at 2.24 Å) [ZnO₅ trigonal bipyramid]", "O": "5 Zn (3 at 1.97 and 2 at 2.24 Å)"}, "shortest_distances_of_other_pairs_Å": {"Zn–Zn": 2.98}, "lowest_mixture_of_other_formulas": [{"formula": "ZnO2", "space_group": "Pa-3", "share_of_atoms": 0.75, "formation_energy_eV_per_atom": -0.887, "structure_is_from": "the Materials Project"}, {"formula": "Zn", "share_of_atoms": 0.25}], "energy_above_that_mixture_meV_per_atom": -912}, "measured": ["Measured on ZnO (phase not stated): band gap 3.37 eV (bulk literature value).", "Measured on ZnO (wurtzite, P63mc): band gap 3.37 eV (bulk).", "Measured on ZnO (P63mc): band gap 3.35 eV (300 K).", "Measured on ZnO (P63mc): band gap 3.37 eV (300 K).", "Measured on ZnO (phase not stated): band gap 3.35 eV (bulk literature value).", "Measured on ZnO (P63mc): band gap 3.4 eV (0 K).", "Measured on ZnO (P63mc): cohesive energy 174 kcal/mol (four-coordinate structure).", "Measured on ZnO (hexagonal, P63mc): cohesive energy 3.7563 eV per atom (0 K).", "Measured on ZnO (hexagonal (6mm), P63mc): density 5.68 g/cm³ (single crystal).", "Measured on ZnO (phase not stated): density 5606 kg/m³ (hexagonal).", "Measured on ZnO (P63mc): density 5.61 g/cm³ (bulk).", "Measured on ZnO (P63mc): formation enthalpy -348.11 kJ/mol (298 K).", "Measured on ZnO (P63mc): formation enthalpy -83.17 kcal/mol (powder, 298 K, inactive, BET 0.5 m2/g).", "Measured on ZnO (zincite, P63mc): formation enthalpy -348.3 kJ/mol, or -1.805 eV/atom (298 K).", "Measured on ZnO (P63mc): volume 11.90 Å³/atom (293 K, diffraction)."], "structure": {"cell": {"a": 3.417, "c": 4.477}, "sites": [["Zn", "2c", "1/3", "2/3", 0.25], ["O", "2d", "1/3", "2/3", 0.75]], "relaxed_in": "r²SCAN", "before_relaxation": {"source": "a calculated one from the Open Quantum Materials Database", "space_group": "P6_3/mmc", "cell": {"a": 3.449, "c": 4.504}, "sites": [["Zn", "2c", "1/3", "2/3", 0.25], ["O", "2d", "1/3", "2/3", 0.75]]}}, "notes_on_the_results": {"notes": ["Through its 5 O, Zn shares edges with 6 Zn, and corners with 8 Zn (Zn–O–Zn 120 to 180°).", "The crystal lies 59 meV per atom above another structure of this formula, a measured one (COD 2300450) in space group P6_3mc. That structure has a formation energy of −1.636 eV per atom and 11.8 Å³ per atom, and is listed with 4 atoms in its primitive cell. On its own mesh of k-points, that structure's gap is 1.2 eV in r²SCAN.", "The relaxed crystal is itself among the listed phases, one built by analogy with a form of HgO.", "No moments survive from a start with parallel spins.", "The band gap is indirect, from H to Γ. The least direct gap lies at Γ."]}, "run_times": {"relaxation_and_ground_state": ["The learned potential PET-MAD, first guess at the structure, which DFT may not use (4 atoms): 16 s on 4 vCPUs (AMD EPYC).", "r²SCAN single point, 2 runs (4 atoms): 6 s (1,089 k-points) and 7 s (245 k-points, spin-polarised) on 4 vCPUs (Intel Xeon).", "r²SCAN relaxation (4 atoms, 245 k-points, 6 steps): 7 s on 4 vCPUs (Intel Xeon).", "r²SCAN single point with band energies, 3 runs (4 atoms, 245 k-points): from 5 s (bands at 21 k-points) to 8 s (bands at 110 k-points) on 4 vCPUs (Intel Xeon), summing to 19 s.", "Together these used 3.7 vCPU-minutes."]}}